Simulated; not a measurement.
{"formula": "TaIrGe", "space_group": "F-43m", "property": "dielectric response", "method": {"name": "r²SCAN perturbation theory, at 0 K", "program": "dft"}, "notes": ["In our tests on crystals that have gaps under 1.5 eV and no Pb or Bi, the electronic permittivity was up to 40% off.", "The indices and the reflectance, at normal incidence, hold well below the gap and above the vibrations, and the polarisability is by Clausius and Mossotti's relation.", "The listed frequencies are harmonic, at Γ and transverse, with each degenerate set given once. Stability away from Γ wasn't calculated.", "The static permittivity is for a cell that keeps its shape, so it leaves out any part from a piezoelectric strain.", "The values leave out spin–orbit coupling.", "The remaining notes are on the crystal's structure and ground state.", "In an intermetallic compound, boride, carbide or silicide of a transition metal, the gap in r²SCAN can be too wide as well as too narrow."], "caution": "Some of these results are doubtful; see the notes after them.", "values": {"static_permittivity": 24.0, "electronic_permittivity": 16.5, "ionic_permittivity": 7.52, "refractive_index": 4.06, "principal_refractive_indices": [4.058, 4.058, 4.058], "birefringence": 0.0, "reflectance_below_the_gap": 0.366, "electronic_polarisability_Å3_per_formula_unit": 10.7, "static_permittivity_tensor": [[24.0, 0, 0], [0, 24.0, 0], [0, 0, 24.0]], "electronic_permittivity_tensor": [[16.5, 0, 0], [0, 16.5, 0], [0, 0, 16.5]], "born_charges_e": [{"site": "Ta", "mean": 4.3}, {"site": "Ir", "mean": -6.03}, {"site": "Ge", "mean": 1.72}], "infrared_active_frequencies_cm-1": [180, 208], "permittivity_that_each_adds": [1.98, 5.54], "other_optical_frequencies_cm-1": [], "highest_polar_longitudinal_frequency_cm-1": 246}, "structure": {"cell": {"a": 5.984}, "sites": [["Ta", "4a", 0, 0, 0], ["Ir", "4c", 0.25, 0.25, 0.25], ["Ge", "4b", 0.5, 0.5, 0.5]], "relaxed_in": "r²SCAN", "starting_structure": "a calculated one from the Alexandria database"}, "ground_state": {"method": "r²SCAN", "program": "dft", "energy_above_hull_meV_per_atom": 0, "magnetic_order": "none"}, "notes_on_the_results": {"notes": ["The k-mesh may be coarse for the vibrations. It wasn't refined further, since a small error in their forces would change the static permittivity by under 4%.", "Of the 7.52 that the ions add to the mean permittivity, 5.54 comes from the vibration at 208 cm⁻¹ (kinetic energy 49% Ge and 45% Ir) and 1.98 from that at 180 cm⁻¹ (53% Ta, 35% Ge and 12% Ir). The polar vibrations' mean frequency, weighted by what each adds and taken over inverse squares, is 200 cm⁻¹.", "The lowest optical vibration's kinetic energy is 53% Ta, 35% Ge and 12% Ir, and the highest one's 49% Ge and 45% Ir."], "on_the_method": {"known_error": "In our tests against measurements, in r²SCAN, electronic permittivities over 5, in transition metals' compounds, were typically 16% too high (12 crystals), and static ones from 20 to 40 were 16% off (20, mostly measured at room temperature)."}}, "run_times": {"this_property": ["r²SCAN DFPT Γ-point phonons, permittivity and Born charges with their ground state (3 atoms, 7×7×7 k-mesh, further k-points of its own for the field's response): 29 s on 4 vCPUs (Intel Xeon)."]}}